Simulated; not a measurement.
{"material": "amorphous ScYO₃ on GaAs", "family": "amorphous insulators on silicon, germanium and other cubic channels", "design": {"channel": "GaAs", "host": "Y", "guest": "Sc", "share": 0.5, "nitrogen": 0}, "what": "one cell of amorphous ScYO₃", "formula": "Sc20Y20O60", "method": "Quenched from the melt with the learned potential PET-MAD, which also gave the vibrations, and relaxed with its cell in r²SCAN (our DFT code). The gap with vibrations is from one snapshot, so its difference from the gap at rest is noisy. A gap is at Γ. It passes over one filled level for every 20 anions, and up to as many empty ones that are spread over fewer than ten atoms. The optical permittivity is from r²SCAN in VASP.", "check_against_measurements": {"summary": "This method failed its check, against internal photoemission from one group on 12 channels and photoemission from seven groups on silicon. Between channels, a change in the insulator's conduction edge over the channel's valence edge was 0.68 eV off (root mean square), where 0.5 was allowed and predicting no change gives 0.70. A change of insulator was 0.69 eV off for electrons, against 0.64, and 0.87 for holes, against 0.92. Without silica, both were about twice as far off as predicting no change. Against internal photoemission, the conduction edges of insulators other than silica lay 0.5 eV too low on silicon, on average, and 0.5 eV too high on germanium. Barriers for holes were 0.7 eV too high on average, and Al₂O₃'s and HfO₂'s on silicon 0.9 to 2.3 eV too high. Nine of the alloy channels weren't compared, SiGe among them. The channel's gap, which the barrier for electrons subtracts, is unchecked, as are the density, the permittivity and the bonds.", "properties": {}}, "caveats": ["By our own rule, a cell is partly crystallised if its cations' strongest Bragg peak is over half a perfect crystal's. Glassy ones have 0.15 to 0.4 of it, and some lie between.", "The hybrid's gaps of these glasses can miss those of real films by about 2 eV either way. Silica's is 9.9 eV against a measured 8.9 (Afanas'ev and Stesmans, 2000)."], "quench_ps": 13.8, "partly_crystallised": false, "density_g_cm3": 4.358, "optical_permittivity_zz": 3.976, "gap_ev": {"r2scan": 4.17, "hse06": 5.205, "dielectric_dependent_pbe0": 5.959, "dielectric_dependent_pbe0_with_vibrations": 5.64}, "cations": {"Sc": {"anions_around": 5.4, "median_bond_angstrom": 2.089}, "Y": {"anions_around": 6.55, "median_bond_angstrom": 2.298}}, "largest_force_left_ev_angstrom": 0.049, "structure_from_learned_potential": {"lattice_angstrom": [[11.192, 0.0, 0.0], [0.0, 11.192, 0.0], [0.0, 0.0, 11.192]], "sites_fractional": [["Sc", 0.7077, 0.5412, 0.5331], ["Sc", 0.1441, 0.8909, 0.5994], ["Sc", 0.9101, 0.6418, 0.0066], ["Y", 0.3726, 0.6036, 0.8627], ["Y", 0.2171, 0.3476, 0.8102], ["O", 0.0529, 0.4291, 0.717], ["O", 0.3074, 0.5187, 0.4596], ["Sc", 0.6345, 0.8509, 0.5416], ["O", 0.4895, 0.0275, 0.8393], ["O", 0.9076, 0.325, 0.2258], ["O", 0.3203, 0.5011, 0.7077], ["O", 0.0492, 0.5545, 0.0892], ["O", 0.8027, 0.203, 0.5482], ["Sc", 0.8475, 0.3066, 0.4102], ["O", 0.3068, 0.4445, 0.961], ["O", 0.8601, 0.6536, 0.6119], ["O", 0.6182, 0.1804, 0.0558], ["O", 0.8177, 0.483, 0.4037], ["Y", 0.3484, 0.245, 0.2367], ["O", 0.4559, 0.8745, 0.0217], ["Y", 0.5572, 0.0139, 0.1257], ["O", 0.0321, 0.3227, 0.4465], ["Sc", 0.8673, 0.7895, 0.7551], ["O", 0.4055, 0.7544, 0.442], ["Y", 0.0483, 0.2205, 0.14], ["O", 0.633, 0.3575, 0.5014], ["Y", 0.5915, 0.8291, 0.8629], ["Sc", 0.6328, 0.1411, 0.883], ["O", 0.1751, 0.1226, 0.2804], ["O", 0.2793, 0.1556, 0.8282], ["O", 0.962, 0.8641, 0.6104], ["O", 0.2652, 0.6988, 0.9974], ["O", 0.5387, 0.6601, 0.1864], ["Y", 0.3919, 0.0724, 0.6772], ["O", 0.1999, 0.7172, 0.5845], ["Y", 0.4731, 0.5739, 0.3579], ["Y", 0.1201, 0.8104, 0.9207], ["Y", 0.4265, 0.3707, 0.5633], ["O", 0.8726, 0.4686, 0.9086], ["O", 0.6546, 0.6973, 0.4328], ["Sc", 0.7447, 0.2699, 0.1416], ["O", 0.066, 0.253, 0.9178], ["O", 0.7627, 0.7009, 0.8844], ["O", 0.7342, 0.1785, 0.3052], ["O", 0.0989, 0.8552, 0.4037], ["Sc", 0.2167, 0.5091, 0.1013], ["Sc", 0.8162, 0.997, 0.3147], ["Y", 0.956, 0.51, 0.2591], ["O", 0.7254, 0.9215, 0.1826], ["O", 0.6905, 0.9761, 0.9487], ["Sc", 0.9531, 0.7461, 0.4742], ["O", 0.8276, 0.615, 0.1611], ["O", 0.1579, 0.9925, 0.0123], ["Sc", 0.9223, 0.538, 0.7444], ["O", 0.5205, 0.5513, 0.5557], ["O", 0.2085, 0.9196, 0.7723], ["O", 0.502, 0.0301, 0.31], ["O", 0.7556, 0.4646, 0.6986], ["O", 0.7133, 0.8766, 0.7003], ["Y", 0.2187, 0.7004, 0.3781], ["Y", 0.5924, 0.1469, 0.4486], ["Y", 0.1605, 0.1718, 0.4812], ["O", 0.2445, 0.2923, 0.6123], ["O", 0.188, 0.352, 0.1819], ["O", 0.9991, 0.6804, 0.834], ["O", 0.2964, 0.8572, 0.2493], ["Sc", 0.6893, 0.4876, 0.8838], ["Y", 0.1185, 0.9437, 0.221], ["Sc", 0.375, 0.658, 0.602], ["Y", 0.0956, 0.0763, 0.8205], ["O", 0.5312, 0.2056, 0.648], ["O", 0.5431, 0.5822, 0.9383], ["O", 0.394, 0.2273, 0.4265], ["O", 0.6358, 0.3237, 0.843], ["O", 0.8651, 0.1889, 0.0286], ["O", 0.4549, 0.741, 0.7401], ["O", 0.7337, 0.9864, 0.4785], ["O", 0.8617, 0.8232, 0.3503], ["O", 0.8004, 0.1708, 0.7825], ["Sc", 0.8952, 0.2886, 0.8872], ["Sc", 0.3869, 0.9349, 0.4048], ["Sc", 0.3786, 0.7525, 0.1309], ["Y", 0.8561, 0.0392, 0.6386], ["O", 0.9509, 0.0437, 0.203], ["O", 0.47, 0.4084, 0.2382], ["O", 0.6863, 0.4244, 0.0663], ["O", 0.2685, 0.0044, 0.5257], ["O", 0.5041, 0.9702, 0.5439], ["O", 0.98, 0.81, 0.0603], ["Sc", 0.337, 0.03, 0.9555], ["Sc", 0.6945, 0.2953, 0.667], ["O", 0.3836, 0.1188, 0.0914], ["Sc", 0.5339, 0.4935, 0.0987], ["Y", 0.8649, 0.9712, 0.0275], ["Y", 0.7182, 0.7351, 0.2503], ["Y", 0.1348, 0.4633, 0.5412], ["O", 0.9451, 0.9431, 0.8422], ["O", 0.3062, 0.6089, 0.2235], ["O", 0.0533, 0.0844, 0.6275], ["O", 0.0517, 0.5994, 0.4075]]}, "structure_after_r2scan": {"lattice_angstrom": [[11.282, 0.044, -0.335], [0.044, 11.056, -0.19], [-0.335, -0.19, 11.125]], "sites_fractional": [["Sc", 0.7102, 0.5377, 0.5316], ["Sc", 0.1414, 0.8951, 0.6022], ["Sc", 0.9283, 0.6449, 0.0164], ["Y", 0.3706, 0.6168, 0.8685], ["Y", 0.2212, 0.3522, 0.8192], ["O", 0.0692, 0.4392, 0.7184], ["O", 0.3157, 0.5205, 0.4615], ["Sc", 0.6171, 0.8465, 0.525], ["O", 0.4691, 0.0297, 0.8381], ["O", 0.9112, 0.3129, 0.2234], ["O", 0.3239, 0.5069, 0.7099], ["O", 0.0609, 0.5559, 0.109], ["O", 0.7947, 0.1932, 0.5346], ["Sc", 0.8585, 0.2948, 0.4032], ["O", 0.3252, 0.4511, 0.9758], ["O", 0.8608, 0.6446, 0.6086], ["O", 0.5933, 0.2015, 0.0492], ["O", 0.8147, 0.4671, 0.4013], ["Y", 0.351, 0.2274, 0.2463], ["O", 0.4657, 0.8637, 0.0236], ["Y", 0.5502, 0.0242, 0.1169], ["O", 0.0354, 0.3253, 0.4511], ["Sc", 0.8577, 0.7841, 0.7514], ["O", 0.4163, 0.7679, 0.4493], ["Y", 0.057, 0.2017, 0.1344], ["O", 0.6264, 0.353, 0.5142], ["Y", 0.5902, 0.8388, 0.859], ["Sc", 0.6075, 0.1552, 0.8787], ["O", 0.1803, 0.1105, 0.2874], ["O", 0.2642, 0.16, 0.8235], ["O", 0.9612, 0.8544, 0.6124], ["O", 0.2584, 0.7158, 0.9959], ["O", 0.5273, 0.642, 0.1736], ["Y", 0.3889, 0.0978, 0.6694], ["O", 0.2089, 0.719, 0.5856], ["Y", 0.4739, 0.5692, 0.3511], ["Y", 0.1096, 0.8245, 0.9179], ["Y", 0.4377, 0.3785, 0.5747], ["O", 0.8862, 0.4817, 0.9153], ["O", 0.6531, 0.686, 0.4156], ["Sc", 0.7448, 0.2672, 0.1358], ["O", 0.0704, 0.2697, 0.9312], ["O", 0.7604, 0.7148, 0.8939], ["O", 0.7265, 0.1708, 0.2909], ["O", 0.091, 0.8503, 0.4067], ["Sc", 0.2235, 0.493, 0.1172], ["Sc", 0.8085, 0.9862, 0.3064], ["Y", 0.9572, 0.4996, 0.2616], ["O", 0.7167, 0.9134, 0.1655], ["O", 0.6844, 0.0009, 0.9337], ["Sc", 0.949, 0.7387, 0.4707], ["O", 0.837, 0.6131, 0.1568], ["O", 0.1295, 0.0175, 0.0126], ["Sc", 0.9288, 0.5336, 0.7461], ["O", 0.5295, 0.5616, 0.5599], ["O", 0.1949, 0.9288, 0.7838], ["O", 0.4884, 0.0415, 0.2983], ["O", 0.7566, 0.4686, 0.7038], ["O", 0.7035, 0.8667, 0.6868], ["Y", 0.2196, 0.7022, 0.3824], ["Y", 0.5987, 0.1477, 0.4437], ["Y", 0.156, 0.1702, 0.482], ["O", 0.2577, 0.288, 0.6186], ["O", 0.1913, 0.3392, 0.1914], ["O", 0.994, 0.6827, 0.8377], ["O", 0.2876, 0.857, 0.2539], ["Sc", 0.7034, 0.4978, 0.8984], ["Y", 0.1026, 0.928, 0.2228], ["Sc", 0.384, 0.6636, 0.6026], ["Y", 0.0704, 0.0942, 0.8177], ["O", 0.5463, 0.2201, 0.6926], ["O", 0.5425, 0.5588, 0.9253], ["O", 0.4035, 0.2213, 0.4442], ["O", 0.7043, 0.3121, 0.8601], ["O", 0.864, 0.1772, 0.0269], ["O", 0.4483, 0.7475, 0.7508], ["O", 0.7234, 0.9735, 0.464], ["O", 0.8561, 0.8124, 0.3404], ["O", 0.8754, 0.1832, 0.7598], ["Sc", 0.8917, 0.2946, 0.9004], ["Sc", 0.3789, 0.9502, 0.4018], ["Sc", 0.3747, 0.7557, 0.1337], ["Y", 0.8563, 0.0286, 0.6269], ["O", 0.9438, 0.0404, 0.2118], ["O", 0.461, 0.3985, 0.2338], ["O", 0.6873, 0.43, 0.0755], ["O", 0.2669, 0.0034, 0.5308], ["O", 0.5055, 0.9903, 0.54], ["O", 0.9903, 0.8177, 0.0704], ["Sc", 0.3182, 0.0287, 0.9376], ["Sc", 0.7165, 0.2939, 0.6711], ["O", 0.3706, 0.1134, 0.0831], ["Sc", 0.5182, 0.4667, 0.0829], ["Y", 0.8584, 0.9713, 0.0219], ["Y", 0.7086, 0.7228, 0.2317], ["Y", 0.15, 0.4713, 0.5491], ["O", 0.9337, 0.9398, 0.8377], ["O", 0.3067, 0.6125, 0.2298], ["O", 0.0508, 0.0738, 0.6113], ["O", 0.0558, 0.5953, 0.412]]}, "run_times": ["r²SCAN and HSE06 on the channel's crystal in our DFT code (8 atoms): 46 s on 16 vCPUs (Intel Xeon).", "melt, quench and vibrations of the glass with PET-MAD, 6 runs (100 atoms): 1,968 to 2,043 s each on 4 vCPUs (AMD EPYC).", "r²SCAN relaxation of the glass in our DFT code, 6 runs (100 atoms): 74 to 296 s each on 16 vCPUs (AMD EPYC).", "levels of the glass in our DFT code, once with HSE06 and twice with dielectric-dependent PBE0, 6 runs (100 atoms): 212 to 437 s each on 16 vCPUs (AMD EPYC, Intel Xeon).", "melt and quench of the insulator on the channel with PET-MAD, 10 runs (230 atoms): 537 to 1,473 s each on 16 vCPUs (AMD EPYC, Intel Xeon).", "r²SCAN relaxation of the stack in our DFT code, 10 runs (230 atoms): 190 to 780 s each on 16 vCPUs (AMD EPYC, Intel Xeon)."]}